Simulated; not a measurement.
{"material": "amorphous Ge₂₂Sb₂₀Te₃₃Se₂₅", "family": "infrared chalcogenide glasses", "design": {"base": "Te", "second": "Se", "second_percent": 25, "third": "Sb", "third_percent": 20, "fourth": "Ge", "fourth_percent": 22}, "nominal_atomic_percent": {"Ge": 22.0, "Sb": 20.0, "Se": 25.0, "Te": 33.0}, "method": "One cell of this glass, which learned potentials quenched from the melt and DFT then relaxed. One cell's values scatter about the glass's. The melts were cooled under a load, which was chosen to bring six trial glasses near their measured densities. So fast a quench leaves more disorder than a real glass has, and the composition may really crystallise or unmix. VASP then calculated the cells in r²SCAN+rVV10 at one k-point, without spin. A cell counts as relaxed if no force is over 0.15 eV/Å. A learned potential proposes how the ions follow a strain or a field, and directions in which it slides are pinned. That can leave one cell's modulus a fifth too high. The moduli are Voigt's averages, an upper bound. Neighbours are counted within 0.4 Å of the sum of their covalent radii but not across four-membered rings, and their means are over the atoms. The mean bond length averages each kind of bond's median. The formation energy is from the elements' crystals and molecules, whose runs had their own cutoff and k-meshes, with no correction. The electrons' responses are plain r²SCAN's. The spectrum is of independent electrons on a finer mesh, with the empty bands raised by HSE06's shift. Tauc's line is fitted where α is 100,000 to 400,000 per cm. The index is at 1550 nm, from that spectrum alone. The index leaves out the defects' absorption, below the Tauc gap or under 0.25 eV in r²SCAN. A nearly gapless cell's index can be a fifth from the others'.", "check_against_measurements": {"summary": "Against measurements on chalcogenide films and glasses, this method's mean error, and its root-mean-square error in a change, were: density 3% low and 4% (32 cases, and 1 with no value); Young's modulus 14% low and 20% (32 cases); index 7% high and 11% (18 cases); dielectric constant κ 4% high and 24% (8 cases, and 2 with no value); Tauc gap 22% low and 29% (27 cases). Over amorphous materials of all sorts, they were 1% high and 2% for 50 bond lengths, and 1% high and 13% for 53 coordination numbers. Between like materials the Tauc gap did no better than predicting no change. There were too few cases to judge dielectric constant κ. No formation energy or thermal conductivity was compared.", "properties": {"density": {"bar": "met", "least_change_taken_as_resolved": "10%"}, "Young's modulus": {"bar": "missed, with an error in a change of 20%, against a bar of 13% and 44% for predicting no change", "least_change_taken_as_resolved": "22%"}, "refractive index": {"bar": "missed, with an error in a change of 11%, against a bar of 3.5% and 22% for predicting no change", "least_change_taken_as_resolved": "13%"}, "mean bond length": {"bar": "missed, with an error in a change of 2.7% among films, against a bar of 2% and 22% for predicting no change", "least_change_taken_as_resolved": "4%"}, "mean coordination number": {"bar": "missed, with an error in a change of 13% (15% among films), against a bar of 10% and 69% for predicting no change", "least_change_taken_as_resolved": "17%"}}, "failed": {"Tauc gap, between like materials": "an error in a change of 29%, against a bar of 9% and 24% for predicting no change"}}, "atoms_in_the_cell": {"Ge": 22, "Sb": 20, "Se": 25, "Te": 33}, "density_g_per_cm3": 5.389, "youngs_modulus_gpa": 19.089, "mean_coordination": 2.76, "mean_bond_length_angstrom": 2.715, "formation_energy_ev_per_atom": -0.065, "static_dielectric_constant": 33.636, "refractive_index": 4.052, "tauc_gap_ev": 0.883, "bulk_modulus_gpa": 15.216, "shear_modulus_gpa": 7.393, "electronic_dielectric_constant": 14.488, "hse06_gap_between_levels_at_gamma_ev": 1.043, "failures": [], "structure_from_the_learned_potential": {"cubic_cell_side_angstrom": 14.53, "positions_angstrom": {"Ge": [[4.544, 2.044, 11.06], [13.056, 6.917, 11.053], [8.533, 3.509, 4.513], [12.334, 4.253, 13.686], [11.587, 1.867, 4.799], [13.799, 1.282, 7.545], [0.268, 8.004, 7.321], [6.02, 2.444, 4.546], [6.988, 6.478, 10.75], [4.806, 6.395, 14.279], [0.184, 11.613, 6.658], [8.944, 7.449, 3.352], [3.266, 12.624, 5.174], [7.354, 9.836, 3.766], [1.197, 5.125, 14.392], [0.159, 8.407, 3.306], [2.274, 9.393, 4.294], [3.288, 8.413, 9.664], [7.899, 11.884, 0.55], [0.161, 12.351, 3.136], [13.387, 0.882, 0.621], [6.452, 13.8, 2.983]], "Sb": [[4.108, 2.719, 0.694], [0.927, 8.977, 12.43], [4.824, 6.666, 6.965], [9.192, 7.216, 13.944], [8.8, 8.255, 7.3], [3.564, 13.054, 11.088], [7.441, 13.927, 11.175], [0.523, 1.523, 10.791], [8.64, 3.164, 11.725], [1.631, 12.556, 14.208], [6.403, 9.081, 11.666], [12.059, 5.238, 3.559], [10.577, 11.019, 11.025], [11.346, 0.569, 11.051], [12.336, 11.657, 0.05], [8.212, 13.68, 5.019], [3.09, 5.695, 3.223], [2.687, 1.644, 7.404], [7.922, 4.235, 7.591], [9.851, 12.169, 7.717]], "Se": [[4.615, 0.768, 3.346], [0.837, 14.312, 8.651], [5.036, 14.461, 9.465], [12.791, 9.029, 12.172], [11.411, 5.342, 11.796], [9.338, 8.569, 11.739], [6.821, 1.621, 12.733], [2.615, 11.415, 3.016], [14.374, 3.149, 13.19], [1.928, 3.489, 1.922], [5.279, 8.981, 8.533], [2.371, 3.034, 9.631], [2.967, 0.596, 12.542], [7.636, 14.345, 1.031], [7.366, 5.292, 12.872], [3.897, 8.03, 11.962], [8.277, 11.517, 9.701], [7.363, 6.113, 5.807], [0.62, 2.715, 6.25], [0.976, 13.621, 5.288], [12.202, 0.063, 6.238], [0.125, 10.657, 0.825], [0.744, 6.424, 11.811], [12.935, 2.548, 9.355], [2.439, 10.461, 6.475]], "Te": [[13.866, 13.268, 12.71], [5.729, 11.41, 2.208], [2.191, 6.408, 8.402], [13.349, 10.385, 4.633], [5.622, 4.618, 9.349], [11.124, 3.996, 6.189], [2.604, 7.549, 0.994], [11.197, 9.705, 8.258], [6.8, 8.629, 0.031], [13.358, 2.656, 3.03], [3.484, 4.271, 12.899], [12.841, 6.549, 8.513], [1.297, 10.095, 9.831], [9.828, 13.303, 12.9], [6.703, 0.884, 6.618], [12.105, 13.52, 2.146], [9.201, 1.111, 9.281], [4.609, 8.108, 4.377], [9.276, 6.128, 9.302], [5.627, 12.074, 12.764], [9.562, 1.296, 3.263], [4.059, 3.841, 5.743], [5.63, 4.846, 1.954], [10.769, 8.804, 1.642], [12.95, 6.201, 0.824], [1.373, 0.107, 1.515], [0.278, 6.313, 5.008], [7.172, 11.088, 6.147], [12.195, 12.901, 9.402], [10.424, 2.472, 13.951], [9.393, 4.898, 2.328], [9.548, 11.136, 2.756], [10.725, 7.795, 5.306]]}}, "structure_relaxed_by_dft": {"cubic_cell_side_angstrom": 14.656, "positions_angstrom": {"Ge": [[4.684, 2.04, 11.047], [13.127, 6.963, 11.224], [8.641, 3.648, 4.547], [12.361, 4.254, 13.846], [11.666, 1.909, 4.928], [14.018, 1.227, 7.547], [0.176, 8.192, 7.474], [6.114, 2.428, 4.456], [6.945, 6.741, 10.759], [4.745, 6.248, 14.23], [0.187, 11.76, 6.629], [8.925, 7.526, 3.489], [3.321, 12.664, 5.191], [7.537, 10.012, 4.062], [1.067, 4.969, 14.418], [0.133, 8.459, 3.358], [2.276, 9.468, 4.257], [3.213, 8.487, 9.769], [8.188, 12.008, 0.768], [0.232, 12.476, 3.043], [13.672, 0.872, 0.414], [6.543, 13.895, 3.083]], "Sb": [[3.998, 2.541, 0.596], [0.952, 8.887, 12.648], [4.745, 6.883, 6.989], [9.079, 7.324, 14.173], [8.9, 8.402, 7.471], [3.939, 12.889, 10.979], [7.611, 14.14, 11.233], [0.785, 1.553, 10.67], [8.713, 3.294, 11.988], [1.746, 12.61, 14.246], [6.347, 9.385, 12.054], [12.291, 5.29, 3.664], [10.713, 11.194, 11.188], [11.466, 0.604, 11.152], [12.478, 11.878, 0.019], [8.295, 13.868, 5.163], [3.126, 5.639, 3.07], [2.831, 1.632, 7.142], [7.861, 4.437, 7.618], [9.873, 12.263, 7.837]], "Se": [[4.639, 0.655, 3.413], [0.891, 14.389, 8.68], [5.483, 14.271, 9.436], [12.929, 9.029, 12.406], [11.433, 5.444, 11.998], [9.135, 8.893, 12.134], [6.882, 1.696, 12.85], [2.712, 11.484, 2.979], [14.283, 3.031, 13.182], [1.891, 3.432, 1.887], [5.166, 9.1, 8.572], [2.592, 2.999, 9.406], [3.16, 0.352, 12.305], [7.722, 14.433, 1.096], [7.35, 5.436, 12.892], [3.836, 7.955, 12.012], [8.387, 11.635, 9.908], [7.295, 6.336, 5.896], [0.662, 2.701, 6.22], [1.074, 13.745, 5.259], [12.313, 0.066, 6.314], [0.181, 10.831, 0.783], [0.696, 6.374, 11.89], [13.158, 2.465, 9.382], [2.373, 10.491, 6.48]], "Te": [[14.063, 13.58, 12.894], [5.945, 11.45, 2.342], [2.09, 6.522, 8.476], [13.506, 10.499, 4.583], [5.615, 4.82, 9.381], [11.165, 4.083, 6.246], [2.531, 7.418, 0.892], [11.33, 9.819, 8.368], [6.53, 8.552, 0.169], [13.391, 2.698, 3.128], [3.406, 3.975, 12.841], [12.889, 6.656, 8.683], [1.171, 10.115, 10.048], [10.002, 13.46, 13.057], [6.792, 1.057, 6.646], [12.237, 13.744, 2.044], [9.283, 1.099, 9.382], [4.626, 8.19, 4.301], [9.316, 6.258, 9.419], [5.731, 12.179, 13.072], [9.63, 1.363, 3.384], [4.198, 3.827, 5.746], [5.581, 4.722, 1.802], [10.696, 8.918, 1.787], [13.217, 6.119, 0.862], [1.544, 0.11, 1.369], [0.229, 6.461, 5.195], [7.134, 11.371, 6.352], [12.294, 13.003, 9.551], [10.387, 2.554, 14.232], [9.539, 5.089, 2.387], [9.752, 11.313, 3.062], [10.76, 7.898, 5.44]]}}, "run_times": ["melt and quench on a learned NEP in LAMMPS, and an anneal on PET-MAD-S 1.6, 6 runs (100 atoms): 1,140 to 1,193 s each on 4 vCPUs (AMD EPYC).", "r²SCAN+rVV10 relaxation in VASP, 6 runs (100 atoms): 392 to 7,864 s each on 16 vCPUs (AMD EPYC, Intel Xeon).", "r²SCAN response to a field in VASP, 2 runs (100 atoms): 3,398 to 4,295 s each on 16 vCPUs (AMD EPYC, Intel Xeon).", "r²SCAN+rVV10 force constants in VASP, 2 runs (100 atoms): 612 to 629 s each on 16 vCPUs (AMD EPYC).", "r²SCAN+rVV10 elastic constants in VASP, 6 runs (100 atoms): 1,032 to 2,612 s each on 16 vCPUs (AMD EPYC).", "HSE06 levels in VASP, 4 runs (100 atoms): 156 to 220 s each on 16 vCPUs (AMD EPYC, Intel Xeon).", "r²SCAN optical spectrum in VASP, 4 runs (100 atoms): 318 to 573 s each on 16 vCPUs (AMD EPYC, Intel Xeon).", "r²SCAN response to a field in VASP, with no result, 2 runs: 8,304 to 9,711 s each on 16 vCPUs (AMD EPYC)."]}